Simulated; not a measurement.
{"formula": "Cu2TiTe3", "space_group": "C2/m", "property": "Seebeck coefficient against doping and temperature", "of": {"carriers": "holes"}, "method": {"name": "Boltzmann equation at a constant relaxation time, on r²SCAN's bands with spin–orbit coupling", "program": "The DFT code and BoltzTraP2 26.3.1", "known_error": "In our tests on six undoped semimetals at 300 K, it had the wrong sign in four, and missed the measured coefficients by 9 to 177 μV/K. In later tests with the DFT code on ScAs and WSi₂, whose bands overlap by over 1 eV, it had the right signs, and missed their small coefficients by up to 7 μV/K. In our tests on 18 doped crystals with gaps under 1 eV in r²SCAN, it missed 76 measured coefficients by 24 μV/K in the median, and nine in ten by under 100. Our checks add no k-points between the lines that a note describes, so a value can occasionally be off by several times what they show, above all where many bands cross near an edge, as in a supercell."}, "notes": ["Each mass is that of one parabolic band with as many holes and the same conductivity or Seebeck coefficient. Those are of the holes alone, and count the undoped crystal's own among them.", "The values without an axis are for grains of all orientations side by side. In so low a symmetry the axes are the conductivity's principal ones, which are found anew at each doping and temperature.", "While one sign of carrier conducts, the coefficient depends on how the relaxation time changes with energy, and not on its length. The second set of values has scattering in proportion to the density of states, which in doped crystals missed measurements by more, nearly always falling short, and sometimes had the wrong sign. Among undoped semimetals it had the measured sign in CoSi, NbP, NbAs, TaAs and ScAs, but on r²SCAN's bands not in Fe₂VAl.", "Doping only moves the Fermi level in the static crystal's bands, which is crude at 10²¹ per cm³. Phonon drag and polarons are left out, and whether the crystal can be so doped or so heated isn't calculated.", "The remaining notes are on the crystal's structure and ground state.", "r²SCAN puts Cu's and Ag's filled d levels too high, so such a compound's gap is typically 0.6 to 1.1 eV too narrow, and can close."], "caution": "Some of these results are doubtful; see the notes after them.", "values": {"net_doping_per_cm3": [1e+18, 1e+19, 1e+20, 1e+21], "seebeck_coefficient_microvolt_per_K": {"300 K": [25, 45, 93, 36], "600 K": [22, 28, 78, 65], "900 K": [32, 34, 61, 90]}, "seebeck_coefficient_with_scattering_by_density_of_states_microvolt_per_K": {"300 K": [73, 75, 44, 0], "600 K": [45, 46, 52, 8], "900 K": [37, 38, 42, 20]}, "seebeck_coefficient_by_axis_microvolt_per_K": {"best conducting": {"300 K": [25, 43, 79, 34], "600 K": [3, 9, 54, 66], "900 K": [13, 15, 40, 94]}, "second": {"300 K": [57, 91, 137, 29], "600 K": [80, 89, 138, 53], "900 K": [74, 77, 104, 74]}, "third": {"300 K": [-18, -11, 120, 49], "600 K": [33, 37, 96, 81], "900 K": [50, 53, 80, 102]}}, "conductivity_over_relaxation_time_1e18_per_ohm_m_s": {"300 K": [2.7, 2.8, 5.7, 30], "600 K": [6.4, 6.5, 7.6, 28], "900 K": [10, 10, 11, 27]}, "conductivity_over_relaxation_time_by_axis_1e18_per_ohm_m_s": {"best conducting": {"300 K": [6.0, 6.2, 12, 43], "600 K": [13, 13, 15, 43], "900 K": [20, 20, 20, 43]}, "second": {"300 K": [1.2, 1.3, 3.4, 28], "600 K": [3.8, 3.9, 5.2, 25], "900 K": [6.9, 7.0, 7.8, 22]}, "third": {"300 K": [0.77, 0.77, 1.4, 18], "600 K": [2.3, 2.4, 2.7, 16], "900 K": [4.5, 4.5, 4.9, 15]}}, "undoped_seebeck_coefficient_microvolt_per_K": {"300 K": 23, "600 K": 21, "900 K": 31}, "undoped_seebeck_coefficient_with_scattering_by_density_of_states_microvolt_per_K": {"300 K": 73, "600 K": 45, "900 K": 37}, "undoped_seebeck_coefficient_by_axis_microvolt_per_K": {"best conducting": {"300 K": 22, "600 K": 3, "900 K": 12}, "second": {"300 K": 53, "600 K": 78, "900 K": 73}, "third": {"300 K": -18, "600 K": 32, "900 K": 50}}, "undoped_conductivity_over_relaxation_time_1e18_per_ohm_m_s": {"300 K": 2.7, "600 K": 6.4, "900 K": 10}, "undoped_conductivity_over_relaxation_time_by_axis_1e18_per_ohm_m_s": {"best conducting": {"300 K": 6.0, "600 K": 13, "900 K": 20}, "second": {"300 K": 1.2, "600 K": 3.8, "900 K": 6.9}, "third": {"300 K": 0.77, "600 K": 2.3, "900 K": 4.5}}, "undoped_carriers_of_each_sign_per_cm3": {"300 K": 2.9e+19, "600 K": 8.5e+19, "900 K": 1.7e+20}, "fermi_level_below_the_valence_band_top_eV": {"300 K": [0.03, 0.03, 0.09, 0.31], "600 K": [0.04, 0.04, 0.08, 0.29], "900 K": [0.05, 0.05, 0.07, 0.27]}, "conductivity_mass_in_electron_masses": {"300 K": [0.47, 0.47, 0.52, 0.95], "600 K": [0.61, 0.61, 0.64, 1.0], "900 K": [0.77, 0.77, 0.8, 1.1]}, "seebeck_mass_in_electron_masses": {"300 K": [0.81, 0.81, 0.83, 1.2], "600 K": [0.88, 0.88, 0.9, 1.1], "900 K": [0.98, 0.99, 1.0, 1.2]}, "highest_power_factor_over_relaxation_time_1e10_W_per_m_K2_s": {"300 K": 5.1, "600 K": 13, "900 K": 22}, "doping_at_that_power_factor_per_cm3": {"300 K": 1e+20, "600 K": 6e+20, "900 K": 1e+21}, "seebeck_coefficient_at_that_power_factor_microvolt_per_K": {"300 K": 86, "600 K": 81, "900 K": 90}, "with_a_coefficient_of_at_least_100_microvolt_per_K": {"highest_power_factor_over_relaxation_time_1e10_W_per_m_K2_s": {"900 K": 20}, "doping_at_that_power_factor_per_cm3": {"900 K": 6e+20}, "seebeck_coefficient_at_that_power_factor_microvolt_per_K": {"900 K": 100}}, "overlap_of_these_bands_eV": 0.01}, "structure": {"cell": {"a": 19.987, "b": 4.003, "c": 7.179, "beta": 97.69}, "sites": [["Cu", "4i", 0.0456, 0, 0.1521], ["Cu", "4i", 0.2852, 0, 0.575], ["Ti", "4i", 0.3537, 0, 0.9393], ["Te", "4i", 0.0859, 0, 0.8317], ["Te", "4i", 0.2481, 0, 0.2117], ["Te", "4i", 0.4158, 0, 0.6369]], "relaxed_in": "r²SCAN", "starting_structure": "a measured one from the Crystallography Open Database"}, "ground_state": {"method": "r²SCAN", "program": "dft", "energy_above_hull_meV_per_atom": 0, "magnetic_order": "none"}, "notes_on_the_results": {"notes": ["The undoped crystal's own electrons and holes change the coefficient by 10 μV/K or more up to 10²⁰ per cm³ at 300 K, up to 10²⁰ at 600 K and up to 10²⁰ at 900 K, and the second set's often at heavier doping and lower temperature too. Those values hang on the overlap, and on giving electrons and holes the same relaxation time. r²SCAN can close a real gap.", "The bands have next to no gap or overlap, against a gap or overlap of under 0.05 eV without spin–orbit coupling. A narrow gap or an overlap can change much with the method, and these results with it.", "Within 0.3 eV of their top, the valence bands have maxima at Γ (one valley), at a point near k = (0, 0.13, 0) (2 valleys, 0.10 eV lower) and at a point near k = (0.52, 0, −0.1) (2 valleys, 0.23 eV lower). Here k is in the reciprocal axes of the conventional cell. Valleys with a barrier of under 15 meV between them count as one. Where two bands cross, the interpolation can make the crossing look like a valley.", "The sums count the calculated bands' states within 1.2 eV of the band edges, with BoltzTraP2's limit on the Fermi function's argument (fd._FD_XMAX) set to 60. For the second set, our script finds the mean squared velocity at each energy in bins of 0.005 meV, on up to eight randomly shifted k-meshes.", "BoltzTraP2 interpolated the bands from 1,327 k-points that symmetry leaves distinct, and misses further points near the edges by about 1 meV. The crystal's lattice planes lie up to 9.9 Å apart, so each k-point near a band edge was put on a line of 16 across the zone, at right angles to those planes. As a check, the sums were repeated with lines of half as many, and with a Fourier series that is smoother from one line to the next, and on a coarser mesh of the interpolated bands, each time with other random shifts. That changes the given tables of Seebeck coefficients and conductivities by 1% or less, with a coefficient's size taken as at least 86 μV/K and at most 500.", "If the real crystal has a gap, even HSE06 may leave it too narrow or closed, since the structure was relaxed without one, which can move the bonds that set it.", "The undoped values hang on the overlap, and the coefficient above all on the assumption that electrons and holes have the same relaxation time.", "The highest power factor is sought among the dopings of 10¹⁷ to 10²¹ per cm³ that give the coefficient the carriers' own sign, and leave the Fermi level within 0.5 eV of the overlap. At 900 K it is still rising at one of those limits. At 300, 600 and 900 K its coefficient is under 100 μV/K in size, so the carriers' own conduction of heat would leave a poor thermoelectric.", "The remaining notes are on the crystal's structure and ground state.", "Spin–orbit coupling takes the ground state's density of states at the Fermi level from 0.03 to 0.06 per eV per atom."]}, "run_times": {"this_property": ["r²SCAN+SOC single point with band energies, 4 runs (12 atoms, 200 k-points): from 60 s (bands at 46 k-points) to 2.0 min (bands at 126 k-points) on 16 vCPUs (AMD EPYC), summing to 5.4 min.", "r²SCAN+SOC single point with band energies, 6 runs (12 atoms, 200 k-points): from 2.2 min to 7.3 min (both of those: bands at 170 k-points) on 16 vCPUs (Intel Xeon), summing to 24 min.", "BoltzTraP2, band interpolation and Boltzmann transport, 4 runs (12 atoms, 12 bands): from 33 s to 66 s (both of those: 1,327 irreducible k-points) on 4 vCPUs (AMD EPYC), summing to 3.5 min.", "BoltzTraP2, band interpolation and search for valleys (12 atoms, 12 bands, 315 irreducible k-points): 15 s on 4 vCPUs (AMD EPYC).", "Together these used 8.1 vCPU-hours."]}}